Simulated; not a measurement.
{"property": "capture of carriers at a defect's level", "host": "β-Si₃N₄", "formula": "Si3N4", "space_group": "P6_3/m", "defect": "an interstitial N", "symbol": "N_i", "level": "(-1/-2)", "series": ["Capture at the levels of N_i in β-Si₃N₄", "Capture at the (-1/-2) level of N_i in β-Si₃N₄, alone and with a neighbouring defect", "Capture at the (-1/-2) level of interstitials in β-Si₃N₄", "Capture at the (-1/-2) level of interstitial N, in several hosts"], "method": "Every value is calculated by DFT, and not measured, in our plane-wave PAW DFT code. Each is under its method's name: the screened hybrid HSE06; DD-r²SCAN, which is r²SCAN with a share of 1/ε∞ = 0.248 of unscreened exact exchange; the middle-range hybrid HISS; or plain r²SCAN, whose gap is too narrow. The cell has 168 sites, on r²SCAN's lattice, with one mean-value k-point and smooth cutoffs centred on 480 eV (HSE06 and HISS) and 510 eV (DD-r²SCAN and r²SCAN). Each charge's start came from a search of many sites, shapes and spins in r²SCAN and HSE06. HSE06 relaxed those starts. To find two states that a downhill path joins, one charge's structure is then given the other charge and relaxed. Each method relaxed both states at those spins, and followed each along the line through the minima, with closed shells kept unpolarised. Lower electronic states were searched for at both minima's structures, and not at the other points. The points take a looser SCF tolerance than the default, which moved a test's energy by under 0.2 meV. Where the carrier leaves its orbital on the defect, the difference of the two curves is extended as a straight line. Levels have Kumagai and Oba's correction (Phys. Rev. B 89, 195205), and count from that method's own band edges. The ions beyond the cell are added, as a second vibration that a point charge displaces, to the relaxation energies, Huang–Rhys factors, light, barriers and cross-sections. Cross-sections follow Alkauskas, Yan and Van de Walle (Phys. Rev. B 90, 075202), on each method's anharmonic curves. All take HSE06's electron–phonon coupling with the bands within 26 meV of the edge, uncorrected for the cell's charge, and a point charge's Sommerfeld factor at HSE06's harmonic mean mass. That analysis is by our own code. There is no spin–orbit coupling, dispersion term, vibrational entropy or narrowing of the gap by vibrations.", "lab_check": {"result": "This kind missed most of the marks that were set before it was compared with measurements. Only its levels passed. The figures are HSE06's, mostly for Si, Ge and GaN, and no gate oxide or silicon nitride was checked.", "levels": "Passed in HSE06 and DD-r²SCAN, and missed in the other two. 55 of 57 were found, and missed by 0.13 eV on average (10% of the gap), and by up to 0.67. DD-r²SCAN's missed by 0.13, HISS's by 0.18 and r²SCAN's by 0.28. Differences within a host missed by 0.14 eV, which is 90% of their mean size, though those over 0.2 eV had the right sign in 93% of pairs. The only three in oxides (Ga₂O₃ and ZnO) were all about 0.4 eV too shallow (34 to 71% of their depth). HSE06's gaps of GaN and AlN are 8% too narrow, and the other hybrids' 5 to 16% too wide. Oxides' gaps may be further off.", "relaxation_energies": "Missed. 20 were too large by 0.17 eV on average (53% of the measured mean), as an offset and not a factor, and the other hybrids' were larger still. In GaN about 0.07 eV of that comes from how the measured ones are defined. Changes within a host were good to 28%, and those over 0.1 eV had the right sign in 96% of pairs. Ten phonon energies were 37% too low, largely as they leave out the ions beyond the cell.", "light": "Missed. All 16 energies were too low, by 0.45 eV on average (17%; DD-r²SCAN's missed by 12% and HISS's by 11%) and by up to 1.3 in ZnO, though changes over 0.2 eV within a host all had the right sign. Ten widths in GaN were within 11% on average, but their order was unreliable.", "cross_sections": "Missed badly. 30 of 44 got a value. The 16 that release under three times their relaxation energy were off by a median factor of 10, and by up to 10⁵. The other 14 were off by a median factor of about 6,000, and by up to 10¹⁰ or more, nearly all too low, as were all 7 at attractive centres.", "barriers": "Missed. The cross-sections' own had a value for only 11, which missed by 0.02 eV on average, or as much as their size. Of the 16 classical barriers on the curves, 8 were under 0.1 eV, and the rest were 0.12 to 2.3 eV. So a high barrier or a small cross-section here doesn't show that the real capture is slow."}, "known_error": "A random sample, of 69 levels of 25 defects, was repeated in HSE06 in a cell about twice as large, at one k-point. In gaps over 2 eV the levels moved by 0.3% of the gap on average, the relaxation energies by 1.5% of their mean and the barriers by 5% of theirs. In narrower gaps those were 1.3%, 7% and 27%, the last mostly in a few cases. Cross-sections typically moved under twofold, but at worst by over 10⁵ (in Ge). By the later, fuller set of those repeats, about one in nine distances between the minima, and one in seven Huang–Rhys factors, moved by 10% or more. Searching 26 crossings in all coordinates changed their barriers by about 20% of their mean, and lowered 5 by over 0.1 eV. In a small cell, VASP's HSE06 repeated 172 sums of the two relaxation energies to 0.3% of their mean in the wider gaps, and to 0.5% in the narrower. In one more it ended in another electronic state, and was 55% higher. A barrier that rests on an extended curve is rough. Searching 47 defects again, with three times the random moves, found a state that was over 0.1 eV lower at 5 of their 154 stable charges (3%), all in oxides.", "definitions": "Q is the mass-weighted distance along the straight line from the higher charge's minimum (x = 0) to the lower's (x = 1). A charge's relaxation energy is its energy at the other's structure above its own minimum. Its phonon energy is from the cell's curvature along Q about that minimum, and its Huang–Rhys factor counts the phonons in its relaxation. A barrier on the curves is the least classical energy at which the two states meet, with the carrier at its band's edge. Tunnelling or a crossing off the line can make a real activation energy far lower, and a repulsive centre's field adds to it. Marcus's is (released − λ)²/4λ, for the mean relaxation energy λ, where the two are within twofold. A capture is inverted if it releases more than the final charge's relaxation energy. Light's energies are vertical ones, between the level and that band's edge. They're given where they lie in the gap and both charges keep the carrier on the defect, and don't show that it glows. A width is at half height, for a Gaussian. It takes one vibration along the line for all those in the cell, and so is narrower than they would give wherever soft and stiff ones both take part. A cross-section is for direct capture by many phonons alone, into one final structure, and is the coefficient over √(3kT/m), with the density-of-states mass. It leaves out capture through excited or hydrogen-like states, other vibrations, Auger capture and light, so a real one can be far larger. The carrier is taken to be in its band, though many oxides trap holes by themselves. A host's atom between the sites, with an empty site beside it, has sometimes just swung aside by about 1 Å, with its bonds whole. A small v is a vacancy.", "notes_with_values_in_HSE06_unless_they_name_another_method": ["Some of these results are doubtful; see the notes after them."], "band_gap_eV": {"HSE06": 5.77, "DD-r²SCAN": 6.95, "HISS": 6.62, "r²SCAN": 4.99}, "level_above_valence_band_eV": {"HSE06": 4.11, "DD-r²SCAN": 4.73, "HISS": 4.93, "r²SCAN": 3.33}, "distance_between_the_minima_u½Å": {"HSE06": 2.19, "DD-r²SCAN": 3.46, "HISS": 3.59, "r²SCAN": 2.13}, "longest_move_of_an_atom_Å": {"HSE06": 0.33, "DD-r²SCAN": 0.49, "HISS": 0.52, "r²SCAN": 0.31}, "part_of_each_relaxation_energy_from_ions_beyond_the_cell_eV": 0.21, "states": [{"charge": -1, "net_spin_μB": 0, "structure_in_HSE06": "One N lies between the sites, with 1 N at 1.56 Å and 3 Si at 1.76 to 2.04 Å.", "relaxation_energy_eV": {"HSE06": 2.23, "DD-r²SCAN": 2.41, "HISS": 2.69, "r²SCAN": 1.91}, "phonon_energy_meV": {"HSE06": 74, "DD-r²SCAN": 47, "HISS": 50, "r²SCAN": 69}, "Huang_Rhys_factor": {"HSE06": 29.0, "DD-r²SCAN": 48.0, "HISS": 51.0, "r²SCAN": 26.0}}, {"charge": -2, "net_spin_μB": 1, "structure_in_HSE06": "One N lies between the sites, with 3 Si at 1.76 to 1.83 Å and 3 N at 2.07 to 2.30 Å.", "relaxation_is_a_rough_one_from_an_extended_curve_in": "HSE06, DD-r²SCAN, HISS and r²SCAN", "relaxation_energy_eV": {"HSE06": 3.42, "DD-r²SCAN": 4.37, "HISS": 4.64, "r²SCAN": 3.1}, "phonon_energy_meV": {"HSE06": 72, "DD-r²SCAN": 62, "HISS": 62, "r²SCAN": 71}, "Huang_Rhys_factor": {"HSE06": 46.0, "DD-r²SCAN": 69.0, "HISS": 73.0, "r²SCAN": 42.0}}], "electron_capture": {"reaction": "N_i(-1) + e⁻ → N_i(-2)", "centre": "repulsive", "energy_released_eV": {"HSE06": 1.65, "DD-r²SCAN": 2.22, "HISS": 1.69, "r²SCAN": 1.66}, "barrier_rests_on_an_extended_curve_in": "DD-r²SCAN and HISS", "Marcus's_barrier_eV": {"HSE06": 0.12, "DD-r²SCAN": 0.1, "HISS": 0.27, "r²SCAN": 0.07}, "absorbed_light_that_frees_the_carrier_eV": {"HSE06": 3.88, "DD-r²SCAN": 4.63, "HISS": 4.39, "r²SCAN": 3.57}, "direct_multiphonon_cross_section_at_300_K_cm²": {"HSE06": 4.3e-21, "r²SCAN": 2.6e-20}, "in_HSE06": {"coupling_eV_per_u½Å": 0.018, "coupling_taken_at": "N_i(-2)", "Sommerfeld_factor_at_300_K": 0.0019, "coefficient_at_300_K_cm³_per_s": 6e-14, "cross_section_cm²": {"150 K": 2.6e-22, "450 K": 3.1e-20}, "its_activation_energy_near_300_K_eV": 0.12}}, "hole_capture": {"reaction": "N_i(-2) + h⁺ → N_i(-1)", "centre": "attractive", "energy_released_eV": {"HSE06": 4.11, "DD-r²SCAN": 4.73, "HISS": 4.93, "r²SCAN": 3.33}, "Marcus's_barrier_eV": {"HSE06": 0.15, "DD-r²SCAN": 0.13, "HISS": 0.11, "r²SCAN": 0.07}, "emitted_light_eV": {"HSE06": 1.89, "DD-r²SCAN": 2.33, "HISS": 2.24, "r²SCAN": 1.42}, "its_width_at_0_K_eV": {"HSE06": 0.72, "DD-r²SCAN": 0.65, "HISS": 0.68, "r²SCAN": 0.67}, "doubts_on_the_cross_section": "An attractive centre often captures much faster through its hydrogen-like states.", "direct_multiphonon_cross_section_at_300_K_cm²": {"HSE06": 2.8e-19, "r²SCAN": 2e-17}, "in_HSE06": {"coupling_eV_per_u½Å": 0.11, "coupling_taken_at": "N_i(-2)", "Sommerfeld_factor_at_300_K": 41.0, "coefficient_at_300_K_cm³_per_s": 3.2e-12, "cross_section_cm²": {"150 K": 3.3e-19, "450 K": 5e-19}, "its_activation_energy_near_300_K_eV": 0.02}}, "agreement_between_methods": {"the_level_lies": {"in the gap's upper half": "HSE06, DD-r²SCAN, HISS and r²SCAN"}, "the_lower_barrier_on_the_curves_is": {"the electron's": "HSE06, DD-r²SCAN, HISS and r²SCAN"}, "the_electron's_capture_is": {"not inverted": "HSE06, DD-r²SCAN, HISS and r²SCAN"}, "the_hole's_capture_is": {"inverted": "HSE06, DD-r²SCAN, HISS and r²SCAN"}, "range_of_λ_among_the_hybrids_as_percent_of_its_mean": 26}, "atoms_in_HSE06": {"orbital_that_takes_the_carrier": "By Löwdin's projections at x = 0.5 and one k-point, which can make like atoms differ, it has 45% on N1 (mostly p), 36% on N2 (mostly p) and 6% on N4 (mostly p), and 1% on the half of the atoms that is furthest from the defect.", "bonds_and_near_distances_that_change_most_Å_from_-1_to_-2": ["N2–N1 1.557 → 2.069", "Si3–N1 2.038 → 1.833", "N5–Si1 1.793 → 1.851", "Si3–N4 1.780 → 1.826", "Si3–N6 1.847 → 1.891", "Si2–N3 1.742 → 1.785"], "columns": "atom | place at x = 0, in Å from the defect's middle | move to x = 1, in Å | moments at x = 0 and 1, in μB | Bader charges likewise", "nearest_atoms": ["N1 | 0.00 0.00 0.00 | 0.18 0.09 -0.13 | 0.00 0.45 | -1.58 -1.95", "N2 | -1.28 -0.49 0.74 | -0.33 0.01 0.00 | 0.00 0.31 | -1.70 -2.08", "Si1 | -0.83 -1.28 -0.88 | 0.01 0.07 0.10 | 0.00 0.02 | 3.21 3.19", "Si2 | -1.00 1.38 0.51 | 0.01 -0.12 0.01 | 0.00 0.03 | 3.20 3.18", "Si3 | 1.74 0.93 0.53 | -0.04 -0.01 -0.04 | 0.00 0.03 | 3.18 3.18", "N3 | 0.54 2.18 0.65 | -0.02 0.01 0.05 | 0.00 0.01 | -2.37 -2.36", "N4 | 2.16 0.04 -0.96 | 0.16 -0.01 -0.03 | 0.00 0.08 | -2.36 -2.32", "N5 | -2.24 -2.38 -0.90 | 0.03 -0.04 0.01 | 0.00 0.00 | -2.38 -2.37", "N6 | 3.25 1.99 0.56 | -0.01 0.02 -0.01 | 0.00 0.00 | -2.37 -2.36"]}, "curves_in_HSE06": {"columns": "x | Q in u½Å | the cell's energy in eV above its own minimum, of N_i(-1) | of N_i(-2). Brackets mark a point that the curve leaves out, as one charge's electrons are changing their state there or before it, and a dash one that wasn't obtained.", "points": ["-0.72 | -1.57 | 2.662 | (5.086)", "-0.57 | -1.24 | 1.451 | (3.881)", "-0.40 | -0.88 | 0.640 | (3.076)", "-0.23 | -0.51 | 0.194 | (2.636)", "0.00 | 0.00 | 0.000 | (2.446)", "0.25 | 0.55 | 0.171 | 1.862", "0.50 | 1.09 | 0.612 | 0.814", "0.75 | 1.64 | 1.245 | 0.195", "1.00 | 2.19 | 2.021 | 0.000", "1.21 | 2.65 | 2.762 | 0.126", "1.46 | 3.20 | 3.755 | 0.584", "1.72 | 3.78 | 4.925 | 1.385", "2.01 | 4.40 | (6.354) | 2.587"]}, "host_crystal": {"primitive_cell_Å": ["0.0000 0.0000 -2.9061", "3.8027 -6.5865 0.0000", "-7.6055 0.0000 0.0000"], "supercell_matrix": [[0, 2, 1], [0, 1, -1], [-4, -1, 0]], "nearest_image_Å": 13.2, "means_over_directions_in_r²SCAN": {"optical_permittivity": 4.02, "static_permittivity": 7.75, "mean_longitudinal_optical_phonon_meV": 130}, "masses_of_one_band_and_valley_in_HSE06": {"electron": {"density_of_states": 0.71, "harmonic_mean": 0.47}, "hole": {"density_of_states": 1.0, "harmonic_mean": 0.96}}}, "notes_on_the_results": {"notes_with_values_in_HSE06_unless_they_name_another_method": ["This N_i(-1) lies 0.03 eV above the lowest that was found at that charge. The level between the two charges' lowest states is at 4.14 eV from the valence band's edge.", "N_i(-2) is never the lowest charge (a negative U), by at least 0.57 eV: -1 and -3 are equal at 3.57 eV from the valence band's edge.", "In DD-r²SCAN and HISS an atom ended over 0.25 Å from its start, so the values are for another structure than HSE06's."]}, "run_times": ["HSE06 relaxation and search for lower electronic states in our DFT code, 3 runs (169 atoms): 15 to 18 s each on one H200.", "HSE06 in our DFT code: both charges' relaxations, the points of both curves, and the searches for lower electronic states (169 atoms): 115 s on one H200.", "HSE06 relaxation of the perfect supercell, and band edges in the primitive cell, in our DFT code (168 atoms): 27 s on one H200.", "HSE06 electron–phonon couplings with the band edges in our DFT code (169 atoms): 55 s on one H200.", "DD-r²SCAN in our DFT code: both charges' relaxations, the points of both curves, and the searches for lower electronic states (169 atoms): 202 s on one H200.", "DD-r²SCAN relaxation of the perfect supercell, and band edges in the primitive cell, in our DFT code (168 atoms): 17 s on one H200.", "HISS in our DFT code: both charges' relaxations, the points of both curves, and the searches for lower electronic states (169 atoms): 177 s on one H200.", "HISS relaxation of the perfect supercell, and band edges in the primitive cell, in our DFT code (168 atoms): 37 s on one H200.", "r²SCAN in our DFT code: both charges' relaxations, the points of both curves, and the searches for lower electronic states (169 atoms): 393 s on 32 vCPUs (Intel Xeon).", "r²SCAN relaxation of the perfect supercell, and band edges in the primitive cell, in our DFT code (168 atoms): 12 s on 32 vCPUs (AMD EPYC)."]}